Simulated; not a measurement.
{"formula": "AuSn4", "space_group": "Ccce", "property": "dilute substitutional solute", "of": {"solute": "Ca"}, "method": {"name": "r²SCAN supercell, relaxed in a fixed cell and corrected for its strain", "program": "dft", "known_error": "In pure non-magnetic metals, plain r²SCAN missed 22 measured heats of solution by 0.13 eV on average and up to 0.5, 32 changes of volume by 0.6 Å³ and up to 3.8, with transition metals' the worst, and 18 bindings with a vacancy by 0.07 eV and up to 0.2, and all three heats at saturation were 0.3 to 0.7 eV too high; no compound was checked."}, "notes": ["One atom of Ca took the place of one of Sn or Au in a supercell of 60 atoms that repeats every 11.9 Å, and the atoms were relaxed in the fixed cell. Each of two unlike sites was calculated.", "The values leave out spin–orbit coupling.", "The remaining notes are on the crystal's structure and ground state.", "r²SCAN puts grey tin, the reference for Sn, about 0.1 eV per atom too far below white tin, the metal (against the real difference in Mehl et al., arXiv:2010.07168). So a metal's formation energy can be about 0.1 eV too high for each Sn atom, as our fit to measured intermetallics also finds, with a wide scatter. That changes its energy above the hull only where elemental Sn is a competing phase."], "caution": "Some of these results are doubtful; see the notes after them.", "structure": {"origin_choice": 2, "cell": {"a": 6.577, "b": 11.854, "c": 6.538}, "sites": [["Au", "4a", 0, 0.25, 0.25], ["Sn", "16i", 0.1647, 0.1194, 0.5852]], "relaxed_in": "r²SCAN", "starting_structure": "a calculated one from the Materials Project"}, "values": {"replaces": "Sn", "heat_of_solution_from_its_element_eV": -1.71, "chemical_potential_of_the_replaced_atom_for_that_heat_from_its_element_eV": 0.0, "heat_of_solution_at_saturation_eV": 0.41, "change_of_volume_Å3_per_solute_atom": 4.3}, "ground_state": {"method": "r²SCAN", "program": "dft", "energy_above_hull_meV_per_atom": 85, "magnetic_order": "none"}, "notes_on_the_results": {"notes": ["Its heat of solution on Sn is −1.71 eV, counted from fcc Ca (space group Fm-3m), so dissolving it gives off heat. By these energies the host lies above a mixture of other phases, and so can't grow in equilibrium. The conditions that those would set stand in for its growth, with a chemical potential, counted from the element at 0 K, of 0.00 eV for Sn. The heat would be −0.09 eV on Au. At saturation the heat on Sn is 0.41 eV, with chemical potentials, counted from the elements at 0 K, of −2.12 eV for Ca and 0.00 eV for Sn, in equilibrium with elemental Sn, solid Au₂Sn₃ from our own calculations and solid CaAuSn from the Materials Project. That heat depends on how stable solid Au₂Sn₃ really is, for which only a predicted structure was used. The higher the heat at saturation, the less dissolves. The host lies 85 meV per atom above its competing phases of other formulas, and is taken as level with them for the chemical potentials, which is a convention: setting them by the host and some of those phases could move a heat by many times that much.", "With the Ca on Sn, relaxing moves the nearest atoms: 2 Au by 0.16 Å outwards on average; 6 Sn by between 0.08 Å inwards and 0.18 Å outwards. The Ca ends 0.03 Å off the site, and as nearest neighbours has 2 Au at 3.05 Å and 7 Sn at 3.19 to 3.45 Å. By the cell's stress and the host's bulk modulus, each atom of Ca would swell the crystal by 4.3 Å³, or 17% of a mean atom's volume. This state has no moments, and no run started with one on the solute.", "On Au the Ca would change the volume by +21.5 Å³, ends 0.69 Å off the site, and has 8 Sn at 3.08 to 3.33 Å.", "No site between the atoms was calculated. Each cell was relaxed again after the Ca had been pushed 0.3 Å off its place, so that no symmetry could hold it. That lowered the cell's energy by 0.04 eV for the lone Ca on Au, and the results above are for that form. A lower form may still have been missed. Zero-point motion and the entropy of vibrations are left out."]}, "run_times": {"this_property": ["Choice of a supercell: 2 s on 16 vCPUs (AMD EPYC).", "r²SCAN single point, 6 runs: from 15 s (10 atoms, 750 k-points) to 7.3 min (60 atoms, 5×5×5 k-mesh) on 16 vCPUs (AMD EPYC), summing to 18 min.", "r²SCAN relaxation in a fixed cell, 7 runs (60 atoms, 16 k-points): from 91 s (5 steps) to 4.2 min (9 steps) on 16 vCPUs (AMD EPYC), summing to 16 min.", "Together these used 8.8 vCPU-hours.", "Its runs, timed or not, include those on the perfect crystal, but not any shared ones behind its elements' energies and its competing phases."]}}